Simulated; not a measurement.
{"material": "amorphous Co₇₃Nb₁₆Si₁₁", "nominal_atomic_percent": {"Co": 73.0, "Nb": 16.0, "Si": 11.0}, "how_its_cells_were_made": "The learned potential PET-OMat-S 1.0 cooled 4 melts of about 100 atoms (starting temperature 1900 to 2200 K) at 21 to 24 K/ps, with its pressure corrected to DFT's, to 45% of their starting temperature, and then to 300 K in a few ps. VASP, in r²SCAN at one k-point, with collinear spin from a ferromagnetic start, then relaxed each glass's atoms and volume at 0 K. So fast a quench leaves more disorder than a real glass has, and the composition may really crystallise or unmix.", "cell": "Number 4 of 4. One cell's values scatter about the glass's.", "atoms_in_the_cell": {"Co": 74, "Nb": 16, "Si": 11}, "structure": {"method": "A learned potential's quench, relaxed in r²SCAN by VASP.", "cubic_cell_side_angstrom": 10.645, "positions_angstrom": {"Co": [[9.61, 9.66, 5.08], [1.24, 9.49, 9.37], [2.44, 4.19, 5.88], [7.87, 5.19, 1.44], [4.72, 10.18, 2.31], [9.72, 3.8, 6.73], [9.79, 4.28, 0.09], [10.63, 3.07, 2.33], [5.4, 3.49, 8.66], [2.14, 6.06, 1.12], [3.87, 1.09, 3.78], [7.64, 6.15, 3.49], [1.6, 7.27, 3.24], [8.9, 0.42, 1.95], [2.17, 10.25, 0.92], [5.64, 4.32, 0.35], [2.3, 9.88, 3.36], [0.03, 9.21, 3.06], [1.59, 2.31, 4.16], [3.44, 10.12, 5.66], [9.49, 7.7, 6.64], [7.53, 0.23, 5.42], [7.33, 9.85, 3.09], [0.66, 3.15, 9.08], [2.46, 7.48, 9.8], [1.86, 4.69, 3.27], [9.88, 7.36, 4.26], [7.42, 7.98, 9.06], [2.6, 6.53, 7.28], [6.87, 6.94, 7.02], [6.0, 4.59, 2.67], [4.45, 6.45, 0.42], [4.41, 0.53, 0.22], [3.88, 6.17, 2.81], [3.84, 8.27, 3.89], [1.11, 0.22, 5.22], [5.81, 9.71, 6.9], [5.53, 6.29, 4.66], [2.06, 0.46, 7.64], [3.87, 2.72, 10.26], [2.04, 1.27, 9.86], [5.45, 1.47, 5.69], [10.41, 10.2, 0.42], [6.26, 10.17, 9.31], [5.16, 2.31, 1.69], [0.71, 5.77, 9.68], [0.62, 5.94, 5.58], [4.5, 7.9, 6.08], [9.11, 6.68, 0.11], [6.36, 1.95, 10.09], [6.33, 4.09, 5.0], [3.49, 9.7, 9.51], [10.49, 0.67, 8.83], [0.59, 0.67, 2.45], [6.75, 6.75, 0.26], [2.8, 2.87, 8.06], [10.5, 1.87, 0.34], [6.99, 1.29, 7.67], [5.41, 8.82, 0.28], [8.01, 8.97, 0.55], [8.4, 0.44, 10.05], [1.45, 3.91, 0.52], [9.52, 1.07, 6.61], [3.3, 8.28, 1.43], [3.02, 1.74, 5.89], [9.67, 8.71, 9.27], [4.87, 5.54, 6.81], [3.68, 4.28, 1.47], [6.0, 5.73, 8.97], [1.43, 8.28, 5.46], [7.2, 4.32, 7.39], [8.4, 3.74, 3.59], [0.26, 9.68, 7.12], [0.88, 2.3, 6.67]], "Nb": [[4.81, 7.77, 8.63], [4.06, 3.56, 4.0], [8.57, 5.5, 5.53], [8.29, 9.82, 7.57], [9.58, 1.55, 4.17], [6.61, 1.74, 3.52], [0.44, 7.87, 0.81], [8.84, 2.56, 8.7], [3.31, 5.04, 9.26], [8.09, 2.69, 1.24], [7.42, 8.24, 5.03], [4.51, 1.0, 8.15], [9.11, 5.88, 8.39], [5.92, 7.8, 2.46], [10.13, 5.54, 2.45], [2.53, 2.02, 1.83]], "Si": [[7.78, 2.58, 5.92], [1.03, 4.78, 7.58], [2.99, 6.23, 5.0], [0.11, 3.94, 4.62], [5.46, 10.0, 4.53], [2.72, 8.87, 7.45], [6.64, 0.24, 1.08], [4.59, 3.33, 6.59], [0.67, 7.46, 8.04], [8.67, 7.89, 2.38], [7.59, 4.41, 9.9]]}}, "density": {"method": "The volume that VASP's r²SCAN gave after the learned potential's quench.", "known_error": "Against 31 measured amorphous metals it was 3% high on average, and its root-mean-square error in a change was 9%.", "g_per_cm3": 8.48}}